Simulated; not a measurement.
{"formula": "In2SnBi", "space_group": "Pmmn", "property": "optical response and colour of a metal", "method": {"name": "r²SCAN+rVV10", "program": "dft", "known_error": "In our tests on 21 metals, its reflectance near 633 nm missed the measured one by 4 percentage points in the median, but by 19 to 28 in copper, TiN and AuAl₂, and in an earlier test by 38 in VN."}, "notes": ["The spectrum is that of independent particles, without local fields or spin–orbit coupling. The free electrons' damping isn't calculated, but taken as 0.1 eV. The transitions between bands are smeared by 0.1 eV, and their lifetimes, which would smooth peaks and dips, are left out.", "A reflectance is a flat surface's at normal incidence, and the colour is that of its mirror reflection in daylight. They and ε are means over polarisations. The film is free-standing and has that mean ε, and the sunlight is AM1.5G. The sphere is far smaller than the wavelength, and a value for a range is a mean over photon energy.", "The lowest plasmon is taken as the first energy at which ε₁ rises through zero with an ε₂ under 2, or under 5 if that zero is sharp. The strongest peak of energy loss can lie far higher. Over 8 eV ε₁ often grazes zero, so the plasmon can be many eV wide, and another zero could have counted. Its energy hasn't been tested against measurement."], "values": {"unscreened_plasma_energy_of_free_electrons_eV": 7.2, "least_unscreened_plasma_energy_over_polarisations_eV": 6.07, "polarisation_of_plasmon_and_onset": "along b", "lowest_plasmon_eV": 12.77, "interband_onset_eV": null, "reflectance_percent": {"450 nm": 82, "550 nm": 80, "633 nm": 80, "650 nm": 80}, "permittivity_at_633_nm": {"ε1": -30, "ε2": 29}, "interband_ε2": {"0.5 eV": 124, "0.75 eV": 79, "1 eV": 63, "1.25 eV": 53, "1.5 eV": 46, "2 eV": 27, "3 eV": 8.3, "5 eV": 3.2}, "plasmonic_quality_−ε1/ε2_at_633_nm": 1.1, "colour_CIELAB": {"L*": 92, "a*": 0, "b*": -2, "C*": 2}, "sunlight_absorbed_by_an_opaque_piece_percent": 19, "daylight_through_a_10_nm_film_percent": 12, "width_of_hyperbolic_range_eV": 0.0, "absorption_of_a_small_sphere_in_water_um2_per_um3": {"400 to 700 nm": 6.2, "700 to 1350 nm": 1.9}, "mean_interband_ε2_from_800_to_2500_nm": 69}, "structure": {"origin_choice": 2, "cell": {"a": 5.574, "b": 6.093, "c": 6.571}, "sites": [["In", "2a", 0.25, 0.25, 0.1351], ["In", "2b", 0.25, 0.75, 0.6201], ["Sn", "2a", 0.25, 0.25, 0.6173], ["Bi", "2b", 0.25, 0.75, 0.1149]], "relaxed_in": "r²SCAN+rVV10", "starting_structure": "a calculated one from the Alexandria database"}, "ground_state": {"method": "r²SCAN+rVV10", "program": "dft", "energy_above_hull_meV_per_atom": 33, "magnetic_order": "none"}, "notes_on_the_results": {"notes": ["The free electrons' plasma energy is 7.20 eV (7.3 along a, 8.1 along b and 6.1 along c). The plasmon is given for light polarised along b, where the crystal conducts best. With the transitions between bands, the lowest plasmon lies at 12.77 eV, where that polarisation's ε₁ rises through zero and ε₂, with the free electrons' part, is 0.31.", "Up to 8 eV, the mean ε₂ of the transitions between bands has a local peak of 3.7 at 5.2 eV. For light polarised along b, the ε₂ of the transitions between bands is already over 1 at 0.3 eV, the lowest energy that is looked at, so no onset is given. A clear window, in which it stays under 1 just above the plasmon, is looked for only where the plasmon lies under 5 eV.", "At 633 nm, depending on the polarisation, it reflects 81% along a, 80% along b and 78% along c, a contrast of 2 points by the unrounded values.", "The absorption of a small sphere of it in water has no strong, clear peak between 0.5 and 5 eV, but rises to 138 μm² per μm³ by 5 eV. The sphere's plasmon needs ε₁ near −3.5 and a small ε₂.", "The remaining notes are on the crystal's structure and ground state.", "The crystal's relaxation began in space group P2_1/m with 8 atoms in the primitive cell, and ended within 0.03 Å of the higher symmetry of space group Pmmn."]}, "run_times": {"this_property": ["r²SCAN+rVV10 single point with independent-particle optics (8 atoms, 256 k-points, 120 bands, k·p interpolation between the k-points): 56 s on 16 vCPUs (AMD EPYC)."]}}